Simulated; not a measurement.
{"formula": "CsI", "space_group": "Pm-3m", "property": "sound speeds, the Debye temperature, and rough estimates of the thermal conductivity", "method": {"name": "Christoffel's equation for sound, starting from the crystal as relaxed in vdW-DF-cx", "program": "VASP 6.6.1", "run_in": "vdW-DF-cx", "by_quantity": ["Debye temperature, longitudinal speed of sound, transverse speed of sound: vdW-DF-cx, from the elastic constants"], "in_general": "The elastic constants, from strained cells in the ground state's own method, give the speeds and the Debye temperature. Cahill's model gives the conductivity of a glass, and Slack's formula a rough one for the crystal, with no scattering calculated and the anharmonicity guessed from Poisson's ratio. In our test on 51 measured crystals, with r²SCAN's elastic constants, Slack's was typically off by a factor of 2.6, either way. The ground state's own program gives the stresses. Our own scripts fit the elastic constants to them, and apply the published formulas."}, "structure": {"cell": {"a": 4.516}, "sites": [["Cs", "1a", 0, 0, 0], ["I", "1b", 0.5, 0.5, 0.5]], "relaxed_in": "vdW-DF-cx", "starting_structure": "a measured one from the Crystallography Open Database"}, "values": {"longitudinal_sound_speed_of_a_polycrystal_in_km/s": 2.29, "shear_sound_speed_of_a_polycrystal_in_km/s": 1.37, "Debye_mean_of_the_sound_speeds_in_km/s": 1.52, "highest_sound_speed_in_any_direction_in_km/s": 2.32, "lowest_sound_speed_in_any_direction_in_km/s": 1.35, "acoustic_impedance_of_a_polycrystal_in_MRayl": 10.7, "Debye_temperature_from_the_elastic_constants_in_K": 126, "least_lattice_thermal_conductivity_at_300_K_by_Cahill's_model_in_W/(m_K)": 0.22, "lattice_thermal_conductivity_at_300_K_by_Slack's_formula_in_W/(m_K)": 3.4}, "notes_on_the_results": {"notes": ["Sound, from the elastic constants by VASP's vdW-DF-cx: in a polycrystal 2.29 km/s lengthwise and 1.37 in shear, from a bulk modulus of 12.8 GPa, a shear modulus of 8.8 GPa and a density of 4.68 g/cm³. Its acoustic impedance is 10.7 MRayl.", "The three waves' speeds in km/s are 2.32, 1.35 and 1.35 along a. Over all directions they range from 1.35 to 2.32.", "Debye temperature: 126 K, from a mean speed of 1.52 km/s, which is over the single crystal's directions and weights the slowest waves most.", "Cahill's model gives 0.22 W/(m K) at 300 K for the conductivity that its lattice would have as a glass, which is roughly the least that it could have.", "Slack's formula gives 3.4 W/(m K) at 300 K, for 2 atoms in the primitive cell and a Grüneisen parameter of 1.36, which is only guessed from Poisson's ratio, 0.22. No scattering of phonons was calculated."]}, "run_times": {"this_calculation": ["The learned potential PET-OMat, finite-difference Hessian to precondition DFT's relaxation, 2 runs (2 atoms): 1 s each on 4 vCPUs (AMD EPYC).", "VASP, vdW-DF-cx relaxation in a fixed cell for the elastic constants, 2 runs (2 atoms, 256 k-points, 1 step): 13 to 24 s each on 16 vCPUs (AMD EPYC).", "Together these used 10 vCPU-minutes."]}}